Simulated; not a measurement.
{"formula": "PCl5", "space_group": "C2/m", "property": "band gap under pressure", "method": {"name": "r²SCAN+rVV10, from cells of slightly less and more volume with the shape and atoms relaxed, at 0 K", "program": "dft", "known_error": "In our tests of r²SCAN on nine mostly stiff crystals without moments, the gap's dE/d ln V was on average 1.0 eV from the measured one and its dE/dP 7 meV per GPa, though a soft crystal's error per GPa can be many times that."}, "notes": ["Its molecules, chains or layers are only weakly bound to one another, so the modulus, and any slope per GPa, is rough.", "The remaining notes are on the crystal's structure and ground state.", "In a crystal of molecules, the gap in r²SCAN+rVV10 was typically 35 to 45% narrower than by G₀W₀ in our tests."], "structure": {"cell": {"a": 14.754, "b": 8.207, "c": 8.745, "beta": 122.63}, "sites": [["P", "2a", 0, 0, 0], ["P", "4i", 0.2356, 0, 0.7182], ["Cl", "2d", 0, 0.5, 0.5], ["Cl", "4i", 0.1629, 0, 0.0626], ["Cl", "4i", 0.2943, 0, 0.5636], ["Cl", "4i", 0.3561, 0, 0.9722], ["Cl", "8j", 0.0425, 0.1855, 0.2019], ["Cl", "8j", 0.1472, 0.1954, 0.6661]], "relaxed_in": "r²SCAN+rVV10", "starting_structure": "a calculated one from the Materials Project"}, "values": {"gap_slope_with_pressure_meV_per_GPa": 107, "gap_slope_with_log_volume_eV": -1.58, "least_direct_gap_slope_with_log_volume_eV": -1.38, "hydrostatic_bulk_modulus_GPa": 14.8}, "ground_state": {"method": "r²SCAN+rVV10", "program": "dft", "energy_above_hull_meV_per_atom": 0, "band_gap_eV": 2.31, "magnetic_order": "none"}, "notes_on_the_results": {"notes": ["With 2% less and more volume (steps of 0.02 in ln V), and the shape and atoms relaxed, the pressure changes by +0.32 and −0.27 GPa, which is a bulk modulus of 14.8 GPa. Each 1% of volume changes a by 0.29%, b by 0.16% and c by 0.52%, and the angles too.", "The r²SCAN+rVV10 gap changes by +32 meV when squeezed and by −31 meV when stretched, so dE/d ln V is −1.58 eV and dE/dP is 107.1 meV per GPa.", "The least direct gap changes by +29 meV when squeezed and by −26 meV when stretched, so its dE/d ln V is −1.38 eV and its dE/dP is 93.7 meV per GPa."]}, "run_times": {"this_property": ["r²SCAN+rVV10 relaxation in a fixed cell, 9 runs (18 atoms, 100 k-points): from 7 s (1 step) to 63 s (5 steps) on 16 vCPUs, summing to 3.5 min.", "r²SCAN+rVV10 single point with band energies, 3 runs (18 atoms, 3×3×3 k-mesh, bands at 33 k-points): 6 to 8 s each on 16 vCPUs (AMD EPYC), summing to 21 s.", "Together these used 61 vCPU-minutes."]}}